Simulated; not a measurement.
{"formula": "NaBi3O4I2", "space_group": "Amm2", "property": "relaxed structure and formation energy", "method": {"name": "r²SCAN", "program": "dft", "known_error": "On oxides and halides in our tests, it missed measured formation enthalpies by 0.07 eV per atom and volumes by 1% on average. Its competing phases and elements may have used any of our builds. Put on one zero, their energies agreed within 0.13 meV per atom in nine of ten, but about one magnetic run in fifty ended in another state."}, "notes": ["A learned potential took the relaxation's first steps, and DFT finished it. No distortion of lower symmetry was looked for, except any that an order of spins or orbitals brings, so the crystal may be unstable against one.", "The values with spin–orbit coupling rest on a further run, with no atom moved. All the others leave it out. In our tests on four compounds of Pb, formation energies lay 0.12 eV per atom below measured enthalpies on average without the coupling, and 0.03 below with it.", "The hull is built from a list of measured and predicted phases of these elements, in the same method. Most of those were relaxed by a learned potential and then loosely by DFT, which in a few left the potential's cell as it was.", "Without spin–orbit coupling, which lowers free atoms of Tl, Pb, Bi and Po, the cohesive energy is too high.", "A label such as Bi1 counts that element's sites, in the structure's order.", "The formation energy is relative to bcc Na, rhombohedral Bi, O₂ molecules and solid I₂.", "Our list of phases has no other structure of this formula, so none was compared.", "The relaxed crystal is itself among the listed phases, one from the Materials Project.", "With spin–orbit coupling a gap in r²SCAN is usually too narrow, so it needn't be nearer the real one than the gap without."], "structure": {"cell": {"a": 5.656, "b": 5.672, "c": 13.446}, "sites": [["Na", "2a", 0, 0, 0], ["Bi", "2a", 0, 0, 0.333], ["Bi", "2b", 0.5, 0, 0.4959], ["Bi", "2b", 0.5, 0, 0.8341], ["O", "8f", 0.2589, 0.24, 0.412], ["I", "2a", 0, 0, 0.6704], ["I", "2b", 0.5, 0, 0.1592]], "relaxed_in": "r²SCAN", "before_relaxation": {"source": "a calculated one from the Materials Project", "space_group": "Amm2", "cell": {"a": 5.711, "b": 5.715, "c": 13.486}, "sites": [["Na", "2a", 0, 0, 0], ["Bi", "2a", 0, 0, 0.3294], ["Bi", "2b", 0.5, 0, 0.495], ["Bi", "2b", 0.5, 0, 0.8301], ["O", "8f", 0.2581, 0.2413, 0.4099], ["I", "2a", 0, 0, 0.6642], ["I", "2b", 0.5, 0, 0.1592]]}}, "values": {"formation_energy_eV_per_atom": -1.306, "energy_above_hull_meV_per_atom": 0, "cohesive_energy_eV_per_atom": 3.49, "band_gap_eV": 2.25, "gap_is_direct": false, "least_direct_gap_eV": 2.65, "density_g_per_cm3": 7.45, "volume_Å3_per_atom": 21.57, "magnetic_order": "none", "formation_energy_with_spin_orbit_eV_per_atom": -1.17, "band_gap_with_spin_orbit_eV": 1.59, "least_direct_gap_with_spin_orbit_eV": 1.83, "dimensions_of_bonding": 3, "is_polar": true, "nearest_neighbours_Å": {"Bi–O": 2.23, "Na–O": 2.39, "Na–I": 3.55, "Bi–I": 3.58}, "neighbours": {"Na": "4 O at 2.39 Å, 4 I (2 at 3.55 and 2 at 3.65 Å) and 4 Bi (2 at 3.60 and 2 at 3.62 Å) [NaO₄I₄ square antiprism]", "Bi1 and Bi3": "4 O at 2.26 to 2.27 Å, 2 Bi at 3.57 to 3.58 Å, 4 I at 3.58 to 3.68 Å and 2 Na at 3.60 to 3.62 Å [more I from 4.37 Å]", "Bi2": "4 O at 2.23 Å, 4 Bi (2 at 3.57 and 2 at 3.58 Å) and 4 I (2 at 3.59 and 2 at 3.67 Å)", "O": "3 Bi (1 at 2.23, 1 at 2.26 and 1 at 2.27 Å) and 1 Na at 2.39 Å", "I1": "6 Bi (4 at 3.58 and 2 at 3.67 Å) and 2 Na at 3.65 Å", "I2": "2 Na at 3.55 Å and 6 Bi (2 at 3.59, 2 at 3.67 and 2 at 3.68 Å)"}, "lowest_mixture_of_other_formulas": [{"formula": "Bi3O4I", "space_group": "Pna2_1", "share_of_atoms": 0.8, "formation_energy_eV_per_atom": -1.241, "structure_is_by_analogy": true}, {"formula": "NaI", "space_group": "Fm-3m", "share_of_atoms": 0.2, "formation_energy_eV_per_atom": -1.484, "structure_is_from": "the Materials Project"}], "energy_above_that_mixture_meV_per_atom": -16}, "notes_on_the_results": {"notes": ["Through its 4 O and 4 I, Na shares faces with 5 Bi, edges with 8 Bi, and corners with 4 Na and 4 Bi. Through its 4 O and 4 I, Bi1 shares faces with 1 Na and 4 Bi, edges with 2 Na and 6 Bi, and corners with 4 Na and 4 Bi. Through its 4 O and 4 I, Bi2 shares faces with 4 Na and 1 Bi, edges with 8 Bi, and corners with 8 Bi. Through its 4 O and 4 I, Bi3 shares faces with 5 Bi, edges with 6 Na and 2 Bi, and corners with 8 Bi.", "No moments survive from a start with parallel spins.", "The band gap is indirect, from the zone-boundary point k = (0.5, 0.5, 0.5) to the zone-boundary point k = (0, 0, 1). The least direct gap lies at the zone-boundary point k = (0, 0, 1). Here k is in the reciprocal axes of the conventional cell.", "Without spin–orbit coupling, a wide gap in r²SCAN of an oxide of Bi is typically within about 10% of the measured edge of absorption."]}, "run_times": {"relaxation_and_ground_state": ["r²SCAN single point, 2 runs (10 atoms): 9 s (36 k-points) and 16 s (48 k-points, spin-polarised) on 4 vCPUs (Intel Xeon).", "r²SCAN relaxation (10 atoms, 48 k-points, 6 steps): 21 s on 4 vCPUs (Intel Xeon).", "r²SCAN relaxation (10 atoms, 200 k-points, 2 steps): 10 s on 16 vCPUs (Intel Xeon).", "r²SCAN single point with band energies, 2 runs (10 atoms, 48 k-points): 13 s (bands at 9 k-points) and 22 s (bands at 59 k-points) on 4 vCPUs (Intel Xeon).", "r²SCAN+SOC single point with band energies, 2 runs (10 atoms, 36 k-points): 11 s (bands at 10 k-points) and 19 s (with a search for the band edges over many further k-points) on 16 vCPUs (Intel Xeon).", "Together these used 16 vCPU-minutes."]}}